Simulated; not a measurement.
{"formula": "NaNiIrO4", "space_group": "Imma", "property": "magnetic ground state among collinear orders", "method": {"name": "r²SCAN+U (U = 2.4 eV on Ni)", "program": "The DFT code, and the DFT code for spin–orbit coupling, in r²SCAN's locally collinear form", "known_error": "On oxides and halides with a U in our tests, it told rightly whether a magnet has a net moment or is an antiferromagnet in 158 of 184, missed measured ordered moments by 0.3 μB on average, and gave an order to 10 of 11 that really have none. Its competing phases and elements may have used any of our builds. Put on one zero, their energies agreed within 0.13 meV per atom in nine of ten, but about one magnetic run in fifty ended in another state."}, "notes": ["The moments are spins alone, and a site's is that within a sphere whose radius is about 0.4 of its atom's shortest bond. That holds only a third to three quarters of a 4d or 5d ion's spin.", "A label such as O1 counts that element's sites, in the structure's order.", "The values with spin–orbit coupling rest on a further run, with no atom moved and the spins started along c. All the others leave it out.", "The ground state's two gaps alone don't show whether spin–orbit coupling has inverted the bands.", "With spin–orbit coupling a gap in r²SCAN+U is usually too narrow, unless the bands are inverted, so it needn't be nearer the real one than the gap without.", "The magnetic orders were compared without spin–orbit coupling, which is strong on Ir, and can change which is lowest."], "caution": "Some of these results are doubtful; see the notes after them.", "structure": {"cell": {"a": 6.151, "b": 6.295, "c": 8.632}, "sites": [["Na", "4e", 0, 0.25, 0.6374], ["Ni", "4c", 0.25, 0.25, 0.25], ["Ir", "4a", 0, 0, 0], ["O", "8h", 0, 0.0407, 0.2206], ["O", "8i", 0.2041, 0.25, 0.003]], "relaxed_in": "r²SCAN+U (U = 2.4 eV on Ni)", "starting_structure": "a calculated one from the Alexandria database"}, "values": {"magnetic_order": "ferrimagnetic", "kind_of_order_is_decided_in_this_method": true, "net_moment_μB_per_formula_unit": 0.0, "site_moments_μB": {"Ni": 1.58, "Ir": -0.78, "O1": -0.18}, "with_spin_orbit": {"sizes_of_spin_moments_μB": {"Ni": 1.59, "Ir": 0.74, "O": {"from": 0.02, "to": 0.18}}, "net_spin_moment_μB_per_formula_unit": 0.09}, "without_it_on_the_same_k_points": {"sizes_of_spin_moments_μB": {"Ni": 1.59, "Ir": 0.79, "O": {"from": 0.03, "to": 0.18}}, "net_spin_moment_μB_per_formula_unit": 0.0}, "list_of_orders": [{"order": "the ground state's order (spins opposed in all of the Ir–Ni pairs at 3.08 Å, none of the Ni–Ni pairs at 3.09 Å and none of the Ir–Ir pairs at 3.13 Å)", "energy_meV_per_magnetic_atom": -161}, {"order": "spins opposed in 3/4 of the Ir–Ni pairs at 3.08 Å, half of the Ni–Ni pairs at 3.09 Å and half of the Ir–Ir pairs at 3.13 Å", "energy_meV_per_magnetic_atom": -125}, {"order": "spins opposed in half of the Ir–Ni pairs at 3.08 Å, none of the Ni–Ni pairs at 3.09 Å and none of the Ir–Ir pairs at 3.13 Å", "energy_meV_per_magnetic_atom": -106}, {"order": "parallel spins (0.6 μB on Ir)", "energy_meV_per_magnetic_atom": 0}]}, "ground_state": {"method": "r²SCAN+U", "program": "The DFT code, and the DFT code for spin–orbit coupling, in r²SCAN's locally collinear form", "energy_above_hull_meV_per_atom": 36}, "notes_on_the_results": {"notes": ["By their coarse meshes of k-points, the list's energies can be several meV off.", "Spins are opposed in all of the Ir–Ni pairs at 3.08 Å and in none of the Ir–Ir pairs at 3.15 Å.", "This is the lowest state found from 13 collinear starts. The list's distances and energies, per Ni or Ir atom, are from rougher runs with fewer k-points, on the structure to which parallel spins first relaxed. With the two compared states relaxed and with the full k-points, this state lies 154 meV per Ni or Ir atom below parallel spins. The list leaves out further states, from −104 up. In the list, the state at 0 is a metal.", "Parallel spins gain 10.1 meV per Ni or Ir atom when they are relaxed from the opposed order's symmetrised structure, with the net moment held at 8 μB in the primitive cell, instead of the 6.1 that they had reached freely. That shifts atoms by up to 0.10 Å, and the gain includes any tilts or other moves that come with it. The comparison of the orders is with that state.", "The electrons with a U may settle in several states, and this is the lowest that a search found in this cell.", "The crystal has moments on Ir, which has no U, and in our tests on such compounds the gap in r²SCAN+U was typically a third of HSE06's.", "That build's U acts on slightly different orbitals, and its runs started from the ground state's moments, but not from its filling of the orbitals. The two runs' gaps are 0.15 eV with the coupling and 0.35 eV without it. The gap with the coupling is given as it stands, so its difference from the ground state's own gap includes the change of PAW data.", "With spin–orbit coupling, Ir's spin density can point many ways within each atom, and r²SCAN has no unique form for that. The run with it takes the locally collinear form, which follows the spin's direction at each point. The gap and Ir's spin can depend strongly on that choice, and on the code. The projected form, which is the DFT code's default and takes only the spin along one axis, tends to give narrower gaps, and the multicollinear form wider ones. None is known to be the most accurate.", "The integral of the spin density's size, whatever its direction, is 3.38 μB per formula unit with the coupling and 3.41 without it."]}}